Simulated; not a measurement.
{"formula": "In3Sn", "space_group": "I4/mmm", "property": "relaxed structure and formation energy", "method": {"name": "r²SCAN", "program": "dft", "known_error": "On alloys and other crystals with few anions or none in our tests, it missed measured formation enthalpies by 0.05 eV per atom and volumes by 1.5% on average. Its competing phases and elements may have used any of our builds. Put on one zero, their energies agreed within 0.13 meV per atom in nine of ten, but about one magnetic run in fifty ended in another state."}, "notes": ["A learned potential took the relaxation's first steps, and DFT finished it. No distortion of lower symmetry was looked for, except any that an order of spins or orbitals brings, so the crystal may be unstable against one.", "The values with spin–orbit coupling rest on a further run, with no atom moved. All the others leave it out.", "The hull is built from a list of measured and predicted phases of these elements, in the same method. Most of those were relaxed by a learned potential and then loosely by DFT, which in a few left the potential's cell as it was.", "The states at the Fermi level are averaged over about 0.1 eV.", "A label such as In1 counts that element's sites, in the structure's order.", "The formation energy is relative to tetragonal In and grey Sn.", "r²SCAN puts grey tin, the reference for Sn, about 0.1 eV per atom too far below white tin, the metal (against the real difference in Mehl et al., arXiv:2010.07168). So a metal's formation energy can be about 0.1 eV too high for each Sn atom, as our fit to measured intermetallics also finds, with a wide scatter. That changes its energy above the hull only where elemental Sn is a competing phase."], "values": {"formation_energy_eV_per_atom": 0.062, "energy_above_hull_meV_per_atom": 76, "cohesive_energy_eV_per_atom": 2.55, "band_gap_eV": 0.0, "states_at_fermi_level_per_eV_per_atom": 0.45, "unenhanced_sommerfeld_coefficient_mJ_per_K2_per_mol_of_atoms": 1.07, "density_g_per_cm3": 7.22, "volume_Å3_per_atom": 26.61, "magnetic_order": "none", "formation_energy_with_spin_orbit_eV_per_atom": 0.063, "band_gap_with_spin_orbit_eV": 0.0, "states_at_fermi_level_with_spin_orbit_per_eV_per_atom": 0.45, "dimensions_of_bonding": 3, "is_polar": false, "nearest_neighbours_Å": {"In–In": 3.33, "In–Sn": 3.33}, "neighbours": {"In1": "4 Sn at 3.33 Å and 8 In at 3.36 Å [cuboctahedron]", "In2": "8 In (4 at 3.33 and 4 at 3.36 Å) and 4 Sn at 3.36 Å [cuboctahedron]", "Sn": "12 In (4 at 3.33 and 8 at 3.36 Å) [cuboctahedron]"}, "lowest_mixture_of_other_formulas": [{"formula": "In", "space_group": "Cmce", "share_of_atoms": 0.75, "formation_energy_eV_per_atom": -0.019, "lies_below_the_elements_reference": true, "structure_is_by_analogy": true}, {"formula": "Sn", "share_of_atoms": 0.25}], "energy_above_that_mixture_meV_per_atom": 76}, "structure": {"cell": {"a": 4.702, "c": 9.628}, "sites": [["In", "2a", 0, 0, 0], ["In", "4d", 0, 0.5, 0.25], ["Sn", "2b", 0, 0, 0.5]], "relaxed_in": "r²SCAN", "before_relaxation": {"source": "a calculated one from the Alexandria database", "space_group": "I4/mmm", "cell": {"a": 4.51, "c": 10.715}, "sites": [["In", "2a", 0, 0, 0], ["In", "4d", 0, 0.5, 0.25], ["Sn", "2b", 0, 0, 0.5]]}}, "notes_on_the_results": {"notes": ["Another structure of this formula, one from the Materials Project in space group C2/m, lies 1 meV per atom above the crystal, which counts as a tie, and has nearly the same volume.", "No lower state came from starting with parallel or opposed spins."]}, "run_times": {"relaxation_and_ground_state": ["The learned potential PET-MAD, first guess at the structure, which DFT may not use (4 atoms): 14 s on 4 vCPUs (Intel Xeon).", "r²SCAN single point, 7 runs: from 7 s (4 atoms, 288 k-points, light settings) to 21 s (8 atoms, 144 k-points, spin-polarised, light settings) on 4 vCPUs (Intel Xeon), summing to 83 s.", "r²SCAN relaxation, 2 runs (4 atoms, 400 k-points): 12 s (2 steps) and 26 s (11 steps) on 4 vCPUs (Intel Xeon).", "r²SCAN relaxation (4 atoms, 2,025 k-points, 5 steps): 10 s on 16 vCPUs (Intel Xeon).", "r²SCAN single point with band energies (4 atoms, 400 k-points, bands at 199 k-points): 19 s on 4 vCPUs (Intel Xeon).", "r²SCAN single point with density of states (4 atoms, 12×12×12 k-mesh): 21 s on 4 vCPUs (Intel Xeon).", "r²SCAN+SOC single point with density of states (4 atoms, 12×12×12 k-mesh): 46 s on 16 vCPUs (Intel Xeon).", "Together these used 27 vCPU-minutes."]}}